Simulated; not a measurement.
{"formula": "ZrSi64", "space_group": "P-43m", "property": "band gap", "method": {"name": "HSE06, without phonons or spin–orbit coupling", "program": "dft", "known_error": "In our tests HSE06 closed several narrow gaps, of up to 0.3 eV, and an optical one of 0.75 eV. A zero can also be false where the real crystal has a lower symmetry."}, "notes": ["The remaining notes are on the crystal's structure and ground state.", "r²SCAN can give a metal moments that are too large, or that the real one lacks, and can choose the wrong order."], "structure": {"cell": {"a": 10.927}, "sites": [["Zr", "1a", 0, 0, 0], ["Si", "4e", 0.1332, 0.1332, 0.1332], ["Si", "4e", 0.2553, 0.2553, 0.2553], ["Si", "4e", 0.6251, 0.6251, 0.6251], ["Si", "4e", 0.7498, 0.7498, 0.7498], ["Si", "6f", 0.2573, 0, 0], ["Si", "6g", 0.2502, 0.5, 0.5], ["Si", "12h", 0.2501, 0.5, 0], ["Si", "12i", 0.126, 0.126, 0.6239], ["Si", "12i", 0.3762, 0.3762, 0.1237]], "relaxed_in": "r²SCAN", "starting_structure": "a calculated one from the Open Quantum Materials Database"}, "values": {"band_gap_eV": 0.0, "sizes_of_the_largest_moments_within_atomic_spheres_μB": {"Zr": 0.54}}, "ground_state": {"method": "r²SCAN", "program": "dft", "energy_above_hull_meV_per_atom": 64, "band_gap_eV": 0.0, "magnetic_order": "ferromagnetic"}, "notes_on_the_results": {"notes": ["It isn't counted as a half-metal in HSE06: the majority spin has a gap of 0.25 eV, but the Fermi level lies at or beyond its upper edge."]}, "run_times": {"this_property": ["HSE06 single point with band energies (65 atoms, 4 k-points, bands at 3 k-points, spin-polarised): 12 min on 32 vCPUs (AMD EPYC)."]}}